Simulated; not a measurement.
{"formula": "Ba2OSe", "space_group": "Pmn2_1", "property": "refractive index and optical absorption", "method": {"name": "r²SCAN+rVV10 by independent particles, moved to HSE06's gap, without excitons, local fields, phonons or spin–orbit coupling", "program": "dft", "known_error": "In our tests on 54 crystals with direct gaps over 1.2 eV, it missed the refractive index measured below the gap by 3% on average, while Abbe numbers were about a quarter too high, and absorption near the edge was often only half the measured."}, "notes": ["The onsets share the error of HSE06's gap. In our tests on 150 semiconductors to which it gave 1 to 4 eV, HSE06 missed the measured gap by 0.3 eV on average, and was up to about 1 eV too narrow in ionic ones.", "The remaining notes are on the crystal's structure and ground state.", "The gap in r²SCAN+rVV10 is typically 20 to 30% too narrow, by our tests."], "caution": "The crystal's structure or ground state is in some doubt; see the notes after the results.", "values": {"refractive_index_at_long_wavelengths": 2.13, "electronic_permittivity": 4.52, "refractive_index_at_589_nm": 2.22, "refractive_index_at_589_nm_by_polarisation": {"along a": 2.21, "along b": 2.23, "along c": 2.23}, "birefringence_at_long_wavelengths": 0.037, "birefringence_at_589_nm": 0.028, "abbe_number": 14, "onset_of_direct_absorption_at_1_per_μm_eV": 2.96, "onset_above_band_gap_eV": 0.07, "onset_of_direct_absorption_at_10_per_μm_eV": 3.82, "direct_absorption_at_589_nm_per_μm": 0, "efficiency_of_an_ideal_solar_cell_0.5_μm_thick_by_direct_absorption_percent": 4.6}, "structure": {"cell": {"a": 4.107, "b": 8.483, "c": 6.553}, "sites": [["Ba", "2a", 0, 0.07, 0], ["Ba", "2a", 0, 0.6508, 0.0856], ["O", "2a", 0, 0.1251, 0.6207], ["Se", "2a", 0, 0.6479, 0.5933]], "relaxed_in": "r²SCAN+rVV10", "starting_structure": "a calculated one from the Open Quantum Materials Database"}, "ground_state": {"method": "r²SCAN+rVV10", "program": "dft", "energy_above_hull_meV_per_atom": 104, "magnetic_order": "none"}, "notes_on_the_results": {"notes": ["Every transition is moved up by 0.60 eV, which makes the least direct gap 2.90 eV, as in HSE06. That is also its band gap.", "The transition across r²SCAN+rVV10's least direct gap, at Γ, is allowed: its Kane energy 2|p|²/m is 1.06 eV, as a mean over polarisations (3.2 along a, 0.00 along b and 0.00 along c). That is summed over the 2 transitions within about 0.03 eV of the lowest.", "Some polarisation reaches 1 per μm at 2.91 eV, and at 3.82 eV all of them do, a spread of 0.91 eV. By axis, it is first reached at 2.91 eV along a, 3.54 eV along b and 3.82 eV along c.", "Up to 10 eV, the mean ε₂, smoothed by 0.1 eV, has peaks of 6.0 at 6.7 eV and 6.1 at 7.7 eV.", "Sunlight (AM1.5G) offers 2.5 mA/cm² above the band gap of 2.90 eV, of which a film 500 nm thick on a mirror, with no reflection at its front, absorbs 2.0. With only the radiative loss of a perfect absorber with that gap, a film's efficiency would be 4.6%.", "The remaining notes are on the crystal's structure and ground state.", "Another structure of this formula, one built by analogy with a form of Ba₂OTe, in space group P4/nmm, lies 75 meV per atom below the crystal."]}, "run_times": {"this_property": ["HSE06 single point with band energies (8 atoms, 54 k-points, bands at 8 k-points): 26 s on 16 vCPUs (Intel Xeon).", "r²SCAN+rVV10 single point with independent-particle optics (8 atoms, 90 k-points, 45-point k-mesh for the optics, 103 bands, k·p interpolation between the k-points): 80 s on 4 vCPUs (Intel Xeon).", "r²SCAN+rVV10 single point with independent-particle optics (8 atoms, 90 k-points, 1 k-point for the optics, 36 empty bands): 53 s on 4 vCPUs (Intel Xeon).", "Together these used 16 vCPU-minutes."]}}